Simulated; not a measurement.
{"formula": "La3IrZn", "space_group": "Fmmm", "property": "optical response and colour of a metal", "method": {"name": "r²SCAN", "program": "dft", "known_error": "In our tests on 21 metals, its reflectance near 633 nm missed the measured one by 4 percentage points in the median, but by 19 to 28 in copper, TiN and AuAl₂, and in an earlier test by 38 in VN."}, "notes": ["The spectrum is that of independent particles, without local fields or spin–orbit coupling. The free electrons' damping isn't calculated, but taken as 0.1 eV. The transitions between bands are smeared by 0.1 eV, and their lifetimes, which would smooth peaks and dips, are left out.", "A reflectance is a flat surface's at normal incidence, and the colour is that of its mirror reflection in daylight. They and ε are means over polarisations. The film is free-standing and has that mean ε, and the sunlight is AM1.5G. The sphere is far smaller than the wavelength, and a value for a range is a mean over photon energy.", "r²SCAN misplaces the f levels of La, so the transitions from or to them are unreliable.", "The lowest plasmon is taken as the first energy at which ε₁ rises through zero with an ε₂ under 2, or under 5 if that zero is sharp. The strongest peak of energy loss can lie far higher. Over 8 eV ε₁ often grazes zero, so the plasmon can be many eV wide, and another zero could have counted. Its energy hasn't been tested against measurement."], "values": {"unscreened_plasma_energy_of_free_electrons_eV": 2.67, "least_unscreened_plasma_energy_over_polarisations_eV": 2.41, "polarisation_of_plasmon_and_onset": "along a", "lowest_plasmon_eV": 11.33, "interband_onset_eV": null, "reflectance_percent": {"450 nm": 52, "550 nm": 60, "633 nm": 62, "650 nm": 63}, "permittivity_at_633_nm": {"ε1": -7.2, "ε2": 22}, "interband_ε2": {"0.5 eV": 77, "0.75 eV": 64, "1 eV": 46, "1.25 eV": 35, "1.5 eV": 33, "2 eV": 21, "3 eV": 12, "5 eV": 8.1}, "plasmonic_quality_−ε1/ε2_at_633_nm": 0.33, "colour_CIELAB": {"L*": 81, "a*": 1, "b*": 7, "C*": 7}, "sunlight_absorbed_by_an_opaque_piece_percent": 39, "daylight_through_a_10_nm_film_percent": 25, "width_of_hyperbolic_range_eV": 0.0, "absorption_of_a_small_sphere_in_water_um2_per_um3": {"400 to 700 nm": 17, "700 to 1350 nm": 4.1}, "mean_interband_ε2_from_800_to_2500_nm": 49}, "structure": {"cell": {"a": 6.607, "b": 9.783, "c": 16.586}, "sites": [["La", "8i", 0, 0, 0.2006], ["La", "16m", 0, 0.193, 0.4019], ["Ir", "8f", 0.25, 0.25, 0.25], ["Zn", "8g", 0.1853, 0, 0]], "relaxed_in": "r²SCAN", "starting_structure": "a calculated one from the Alexandria database"}, "ground_state": {"method": "r²SCAN", "program": "dft", "energy_above_hull_meV_per_atom": 59, "magnetic_order": "none"}, "notes_on_the_results": {"notes": ["The free electrons' plasma energy is 2.67 eV (3.0 along a, 2.6 along b and 2.4 along c). The plasmon is given for light polarised along a, where the crystal conducts best. With the transitions between bands, the lowest plasmon lies at 11.33 eV, where that polarisation's ε₁ rises through zero and ε₂, with the free electrons' part, is 0.66.", "For light polarised along a, the ε₂ of the transitions between bands is already over 1 at 0.3 eV, the lowest energy that is looked at, so no onset is given. A clear window, in which it stays under 1 just above the plasmon, is looked for only where the plasmon lies under 5 eV.", "At 633 nm, depending on the polarisation, it reflects 65% along a, 63% along b and 59% along c, a contrast of 6 points.", "The absorption of a small sphere of it in water has no strong, clear peak between 0.5 and 5 eV, but rises to 67 μm² per μm³ by 5 eV. The sphere's plasmon needs ε₁ near −3.5 and a small ε₂.", "From 0.3 eV, the lowest energy that is looked at, to 1.55 eV, ε₁ is negative for one polarisation and positive for another, and that is the widest of several such stretches. But to count as hyperbolic it has to be larger in size than ε₂ in both, and no such range is 0.05 eV wide. Within that stretch it comes nearest at 1.24 eV, where ε is −11 + 37i along a, 6.1 + 36i along b and 0.45 + 32i along c."]}, "run_times": {"this_property": ["r²SCAN single point with independent-particle optics (10 atoms, 240 k-points, 120-point k-mesh for the optics, 220 bands, k·p interpolation between the k-points): 3.1 min on 4 vCPUs (AMD EPYC)."]}}